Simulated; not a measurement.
{"formula": "V6NiIr", "space_group": "Pm-3", "property": "orbital make-up of the electronic states", "method": {"name": "r²SCAN, with Löwdin's projections of the states", "program": "our DFT code", "known_error": "In our tests on 61 crystals, our DFT code and VASP agreed within 0.05 eV on a centre and 1 point on a share nine times in ten, but another choice of orbitals often changes a share by 10 to 60% of itself, and typically moves a centre by 0.1 eV, or by 0.3 for an early metal's d and 0.7 for a metal's p."}, "notes": ["Our DFT code projects the states on free atoms' orbitals, made orthogonal by Löwdin's method, and our own script averages over energy, so counts and shares are approximate.", "A shell's centre is the mean energy of the middle 80% of its filled states, over all its element's atoms, and its marks are the means around their 10% and 90% points. Its count includes its share of the bonds, so a formally empty shell has one too.", "Energies are from the Fermi level, and states are counted down to −12 eV, or −17 for V 3d. A shell may have gaps between its marks, so its centre is a mean and needn't be a level. Weight in a distant band can pull a mark far out, and the centre too.", "Densities of states are of both spins, and are converged to about 5%, except beside narrow peaks and in dips. Those at the Fermi level are averaged over about 0.1 eV, so beside a steep edge they take in its tail.", "The rest of the states lies in shells that aren't named, such as most elements' outer s, or in no orbital, as between the atoms. Most metals' empty p shells aren't projected on, so their neighbours' counts and shares take in part of that weight.", "These states are calculated without spin–orbit coupling, which would split Ir 5d."], "values": {"filled_shells": {"V 3d": {"electrons_per_atom": 4.0, "centre_eV": -1.9, "lower_mark_eV": -4.4, "upper_mark_eV": -0.5}, "Ni 3d": {"electrons_per_atom": 8.7, "centre_eV": -2.68, "lower_mark_eV": -3.5, "upper_mark_eV": -1.2}, "Ir 5d": {"electrons_per_atom": 7.8, "centre_eV": -4.18, "lower_mark_eV": -5.0, "upper_mark_eV": -2.1}}, "states_at_the_fermi_level_per_eV_per_atom": 0.94, "mean_states_per_eV_per_atom_in_ranges_from_the_fermi_level": {"−1.5 to 0 eV": 1.12, "−0.3 to 0 eV": 0.66, "0 to 0.3 eV": 1.17, "0 to 1.5 eV": 1.07}, "shares_at_the_fermi_level_percent": {"V 3d": 78, "Ni 3d": 14, "Ir 5d": 2, "the rest": 6}, "states_at_the_fermi_level_per_eV_per_atom_of_its_element": {"V 3d": 0.97, "Ni 3d": 1.02, "Ir 5d": 0.18}}, "structure": {"cell": {"a": 4.701}, "sites": [["V", "6f", 0.2466, 0, 0.5], ["Ni", "1a", 0, 0, 0], ["Ir", "1b", 0.5, 0.5, 0.5]], "relaxed_in": "r²SCAN", "starting_structure": "a calculated one, made by putting other elements into a structure from the Materials Project or the Crystallography Open Database and relaxing it with the learned potential PET-OMat"}, "ground_state": {"method": "r²SCAN", "program": "our DFT code", "energy_above_hull_meV_per_atom": 11, "magnetic_order": "none"}, "notes_on_the_results": {"notes": ["Within 1.5 eV of the Fermi level the density of states, per eV and atom and averaged over about 0.1 eV, is highest (2.01) at the lower end of that range. Within 1.5 eV of the Fermi level it is lowest (0.60) at +1.20 eV."]}, "run_times": {"this_property": ["Our DFT code, r²SCAN single point with density of states (8 atoms, 8×8×8 k-mesh, 14×14×14 k-mesh for the density of states): 20 s on 4 vCPUs (AMD EPYC)."]}}